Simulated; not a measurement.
{"material": "amorphous Al₇₁P₂₉ oxide", "nominal_atomic_percent": {"Al": 25.45, "O": 64.16, "P": 10.39}, "how_its_cells_were_made": "The learned potential PET-MAD-S 1.6 cooled 6 melts of about 100 atoms (starting temperature 3700 to 4400 K) at 82 to 96 K/ps, with its pressure corrected to DFT's, to 45% of their starting temperature, and then to 300 K in a few ps. VASP, in r²SCAN+rVV10 without spin, then relaxed each glass's atoms and volume at 0 K. Springs kept the hot anions from pairing. So fast a quench leaves more disorder than a real glass has, and the composition may really crystallise or unmix.", "cell": "Number 5 of 6. One cell's values scatter about the glass's.", "atoms_in_the_cell": {"Al": 26, "O": 64, "P": 10}, "structure": {"method": "A learned potential's quench, last relaxed in r²SCAN+rVV10 by our DFT code.", "cubic_cell_side_angstrom": 10.451, "positions_angstrom": {"Al": [[2.14, 8.59, 1.75], [3.39, 3.01, 3.93], [8.74, 2.77, 4.66], [4.64, 1.76, 9.2], [5.95, 4.08, 4.27], [4.16, 0.26, 2.72], [7.2, 7.13, 1.87], [9.68, 4.58, 6.47], [1.46, 5.36, 8.0], [6.96, 10.18, 1.68], [9.42, 2.12, 1.56], [1.89, 1.2, 1.46], [5.73, 2.2, 6.3], [3.11, 4.39, 6.11], [4.37, 7.38, 6.01], [1.2, 1.75, 6.22], [1.43, 6.56, 5.06], [8.62, 8.42, 6.95], [9.6, 7.89, 2.99], [10.09, 10.11, 1.02], [1.79, 0.37, 8.89], [10.22, 4.56, 10.23], [9.97, 2.59, 8.47], [9.64, 5.06, 3.16], [4.59, 4.34, 8.9], [5.52, 2.88, 1.35]], "O": [[5.7, 1.12, 1.9], [9.26, 8.89, 10.32], [4.49, 3.14, 10.33], [4.54, 3.71, 5.3], [4.1, 9.07, 6.53], [9.62, 9.08, 4.28], [1.98, 3.02, 0.97], [2.64, 0.6, 6.49], [6.7, 5.58, 4.68], [3.02, 4.51, 7.84], [9.27, 4.54, 4.77], [9.05, 10.02, 6.43], [1.19, 9.41, 8.06], [6.8, 6.51, 0.29], [8.36, 0.21, 8.97], [8.63, 0.98, 4.38], [9.86, 2.75, 6.33], [2.88, 10.13, 1.59], [5.12, 7.85, 4.53], [0.32, 6.54, 3.71], [0.5, 0.57, 5.13], [4.86, 0.92, 5.46], [1.4, 8.16, 5.84], [1.41, 5.49, 9.85], [9.94, 2.82, 10.38], [4.99, 3.6, 2.89], [3.95, 5.89, 9.71], [10.39, 4.36, 8.33], [7.73, 7.52, 5.77], [3.42, 0.64, 9.28], [6.95, 2.9, 5.13], [0.94, 1.69, 8.03], [8.65, 6.36, 2.49], [8.02, 5.32, 6.88], [4.95, 2.84, 7.79], [3.24, 7.71, 2.85], [3.38, 9.98, 4.26], [5.68, 6.41, 6.78], [8.99, 3.27, 2.82], [10.08, 7.57, 7.47], [2.24, 2.99, 5.44], [0.88, 5.35, 6.28], [2.0, 7.07, 7.98], [6.87, 4.0, 0.92], [6.75, 0.99, 7.19], [0.38, 8.7, 1.93], [3.16, 6.12, 5.47], [8.65, 5.19, 10.05], [6.31, 4.78, 9.05], [6.32, 1.4, 9.63], [7.87, 8.69, 2.33], [0.36, 4.79, 1.61], [8.48, 0.64, 1.27], [8.21, 2.58, 8.43], [5.55, 6.79, 2.39], [2.8, 5.4, 1.38], [2.12, 4.17, 3.29], [0.28, 1.11, 2.17], [3.14, 1.72, 2.82], [5.26, 9.25, 2.5], [6.75, 9.38, 0.05], [7.64, 8.37, 8.41], [2.43, 7.63, 0.28], [0.97, 0.33, 10.45]], "P": [[1.07, 8.11, 7.34], [2.7, 6.19, 0.01], [7.97, 9.22, 9.62], [7.36, 1.34, 8.53], [3.72, 10.34, 5.7], [9.57, 10.39, 5.02], [7.14, 5.1, 10.28], [7.05, 6.17, 6.06], [4.76, 7.88, 3.08], [1.82, 4.25, 1.82]]}}, "density": {"method": "The volume that VASP's r²SCAN+rVV10 gave after the learned potential's quench.", "known_error": "It was 4% from the measured density (root mean square) in 45 oxide glasses and dense films.", "g_per_cm3": 2.96}, "thermal_conductivity": {"method": "Calculated by the harmonic theory of Allen and Feldman, in r²SCAN+rVV10 without spin, by our plane-wave PAW DFT code. That relaxed the cell's atoms again at its volume, to 0.003 eV/Å, and found its force constants by perturbation theory, at 500 eV and Γ. They were interpolated to 4×4×4 wavevectors, with the long-ranged forces of the Born charges. A mode's diffusivity sums its couplings to the others by the heat flux, and we gave that sum's delta function a Gaussian's standard deviation of 1.6 meV, which is four spacings of the lower half of the modes. The modes have Bose–Einstein statistics, and the structure is frozen at every temperature. Anharmonicity, the long free paths of sound waves, any electrons' heat and a film's interfaces are left out.", "known_error": "It usually reads low, and it failed its check on films. For about 55 bulk oxide glasses at room temperature, it gave a median 0.8 of the measured value, and 0.65 to 1.1 for eight in ten. About a quarter of those were measured as diffusivities, which we multiplied by our own heat capacities. For 19 oxide and nitride films the median was 0.8 too, but that range was 0.5 to 1.6, and it predicted the changes between one laboratory's films no better than assuming none. In–Zn and In–Ga–Zn oxides read 0.45 to 0.75, and no oxide of Hf or Zr could be checked. Other temperatures are nearly unchecked, and the cold values can be much lower still, as Si₃N₄'s was at 100 K.", "at_300_k_w_per_m_k": 1.12, "along_x_y_and_z_at_300_k_w_per_m_k": [1.18, 1.13, 1.05], "by_temperature_w_per_m_k": {"100 K": 0.473, "150 K": 0.712, "200 K": 0.891, "250 K": 1.02, "300 K": 1.12, "400 K": 1.24, "500 K": 1.32, "600 K": 1.36}}, "dielectric_response": {"method": "Perturbation theory in r²SCAN+rVV10 by our DFT code, on a shifted 2×2×2 mesh, with the ions' part from the harmonic modes at Γ. One soft mode can dominate that part in a cell.", "known_error": "These weren't themselves checked against measurements. In 356 oxide cells both constants were a median 2% above those of a method in VASP, whose static constant erred by about 25% against measured oxides. That one was 1.6 to 1.8 times too high for five of nine films with much La or Zr, and only 0.4 to 0.6 of the four highest measured constants, those of Nb₂O₅, SrTa₂O₆, LaLuO₃ and a bismuth borate.", "electronic_dielectric_constant": 2.61, "static_dielectric_constant": 7.79, "mean_born_charges_e": {"Al": 2.81, "O": -1.69, "P": 3.5}}, "run_times": ["r²SCAN+rVV10 relaxation, perturbation theory with a field and Allen–Feldman sums in our DFT code (100 atoms): 385 s on 16 vCPUs (AMD EPYC)."]}